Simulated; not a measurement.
{"formula": "V6Al2Sn", "space_group": "C2/m", "property": "magnetic ground state among collinear orders", "method": {"name": "r²SCAN", "program": "dft", "known_error": "On metals of V to Ni other than oxides and halides in our tests, it told rightly whether a magnet has a net moment or is an antiferromagnet in 82 of 96, made strong magnets' net moments 14% too large on average, and gave moments to 13 of 22 that have no magnetic order. Its competing phases and elements may have used any of our builds. Put on one zero, their energies agreed within 0.13 meV per atom in nine of ten, but about one magnetic run in fifty ended in another state."}, "notes": ["The moments are spins alone, and a site's is that within a sphere whose radius is about 0.4 of its atom's shortest bond.", "A label such as V1 counts that element's sites, in the structure's order.", "The values with spin–orbit coupling rest on a further run, with no atom moved and the spins started along c. All the others leave it out.", "Plain r²SCAN's moments in the antiferromagnetic metals that we tested were about right where the measured ones are large, but 1 to 2 μB too high where those are about 2 μB or less. Plain r²SCAN also gives moments, small or large, to many metals that have no magnetic order."], "caution": "Some of these results are doubtful; see the notes after them.", "structure": {"cell": {"a": 12.716, "b": 3.294, "c": 6.821, "beta": 110.14}, "sites": [["V", "4i", 0.1172, 0, 0.6901], ["V", "4i", 0.229, 0, 0.3357], ["V", "4i", 0.3296, 0, 0.9979], ["Al", "4i", 0.4367, 0, 0.6331], ["Sn", "2a", 0, 0, 0]], "relaxed_in": "r²SCAN", "starting_structure": "a calculated one from the Alexandria database"}, "values": {"magnetic_order": "antiferromagnetic", "kind_of_order_is_decided_in_this_method": true, "net_moment_μB_per_formula_unit": 0.0, "site_moments_μB": {"V1": [1.17, -1.17], "V2": [1.11, -1.11], "V3": [0.98, -0.98]}, "with_spin_orbit": {"sizes_of_spin_moments_μB": {"V": {"from": 0.98, "to": 1.16}}}, "without_it_on_the_same_k_points": {"sizes_of_spin_moments_μB": {"V": {"from": 0.98, "to": 1.16}}}, "list_of_orders": [{"order": "the ground state's order (spins opposed in all of the V1–V3 pairs at 2.59 Å, all of the V1–V2 pairs at 2.61 Å and all of the V1–V1 pairs at 3.21 Å)", "energy_meV_per_magnetic_atom": -27}, {"order": "spins opposed in all of the V1–V3 pairs at 2.59 Å, all of the V1–V2 pairs at 2.61 Å and none of the V1–V1 pairs at 3.21 Å (0.6 to 0.9 μB on V)", "energy_meV_per_magnetic_atom": -7.1}, {"order": "spins opposed in all of the V1–V2 pairs at 2.61 Å and none of the V1–V1 pairs at 3.21 Å (0.6 μB on only 2/3 of the V)", "energy_meV_per_magnetic_atom": -0.9}, {"order": "no moments", "energy_meV_per_magnetic_atom": 0}]}, "ground_state": {"method": "r²SCAN", "program": "dft", "energy_above_hull_meV_per_atom": 116}, "notes_on_the_results": {"notes": ["By their coarse meshes of k-points, the list's energies can be several meV off.", "Spins are opposed in all of the V1–V3 pairs at 2.59 Å and in all of the V1–V2 pairs at 2.61 Å.", "This is the lowest state found from 57 collinear starts. The list's distances and energies, per V, are from rougher runs with fewer k-points, on one structure close to the final one. With the two compared states relaxed and with the full k-points, this state lies 15.4 meV per V below the state without moments."]}}